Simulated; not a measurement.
{"material": "amorphous Si₆₉Ca₂₅Zr₆ oxide", "family": "silicate glasses and oxynitrides", "design": {"base": "Si", "second": "Ca", "second_percent": 25, "third": "Zr", "third_percent": 6, "fourth": null, "fourth_percent": 0, "nitrogen": 0}, "nominal_atomic_percent": {"Ca": 9.09, "O": 63.64, "Si": 25.09, "Zr": 2.18}, "method": "One cell of this glass, which learned potentials quenched from the melt and DFT then relaxed. One cell's values scatter about the glass's. Springs kept the hot anions from pairing. So fast a quench leaves more disorder than a real glass has, and the composition may really crystallise or unmix. VASP then calculated the cells in r²SCAN+rVV10 at one k-point, without spin. A cell counts as relaxed if no force is over 0.15 eV/Å. A learned potential proposes how the ions follow a strain or a field, and directions in which it slides are pinned. That can leave one cell's modulus a fifth too high. The moduli are Voigt's averages, an upper bound. Neighbours are counted within 1.32 times the cation's usual distance to its three nearest anions, and their means are over the cations. The mean bond length averages each kind of bond's median. The formation energy is from the elements' crystals and molecules, whose runs had their own cutoff and k-meshes, with no correction. The electrons' responses are plain r²SCAN's. The spectrum is of independent electrons on a finer mesh, with the empty bands raised by HSE06's shift. Tauc's line is fitted where α is 30,000 to 200,000 per cm, and no gap is given where it ends well below the cells' lowest transitions. The index is at 633 nm, from ε∞ in a finite field, with that spectrum's dispersion.", "check_against_measurements": {"summary": "Against measurements on dense films and bulk glasses of oxides and oxynitrides, this method's mean error, and its root-mean-square error in a change, were: density 1% low and 5% (45 cases); Young's modulus 18% low and 21% (29 cases); index 1% high and 3% (34 cases); dielectric constant κ 3% low and 37% (76 cases); Tauc gap 13% low and 23% (31 cases, and 1 with no value). Over amorphous materials of all sorts, they were 1% high and 2% for 50 bond lengths, and 1% high and 13% for 53 coordination numbers. No formation energy or thermal conductivity was compared.", "properties": {"density": {"bar": "met", "least_change_taken_as_resolved": "12%"}, "Young's modulus": {"bar": "missed, with an error in a change of 21% (23% among films), against a bar of 11% and 64% for predicting no change", "least_change_taken_as_resolved": "26%"}, "refractive index": {"bar": "missed, with an error in a change of 4.1% among films, against a bar of 3.5% and 19% for predicting no change", "least_change_taken_as_resolved": "7%"}, "dielectric constant κ": {"bar": "missed, with an error in a change of 37% (45% among films), against a bar of 15% and 90% for predicting no change", "least_change_taken_as_resolved": "45%"}, "Tauc gap": {"bar": "missed, with an error in a change of 23%, against a bar of 9% and 39% for predicting no change", "least_change_taken_as_resolved": "26%"}, "mean bond length": {"bar": "missed, with an error in a change of 2.7% among films, against a bar of 2% and 22% for predicting no change", "least_change_taken_as_resolved": "4%"}, "mean coordination number": {"bar": "missed, with an error in a change of 13% (15% among films), against a bar of 10% and 69% for predicting no change", "least_change_taken_as_resolved": "17%"}}}, "atoms_in_the_cell": {"Ca": 9, "O": 63, "Si": 25, "Zr": 2}, "density_g_per_cm3": 2.626, "youngs_modulus_gpa": 60.906, "mean_coordination": 4.639, "mean_bond_length_angstrom": 1.919, "formation_energy_ev_per_atom": -3.106, "bulk_modulus_gpa": 40.718, "shear_modulus_gpa": 24.349, "failures": [], "structure_from_the_learned_potential": {"cubic_cell_side_angstrom": 11.281, "positions_angstrom": {"Ca": [[7.559, 9.454, 4.57], [10.202, 1.477, 7.605], [8.664, 6.989, 10.284], [6.516, 8.382, 8.487], [9.864, 1.365, 4.306], [3.973, 4.492, 8.406], [0.786, 3.965, 4.06], [5.499, 0.296, 0.899], [2.832, 0.477, 8.703]], "O": [[8.144, 4.086, 6.83], [9.271, 8.579, 5.989], [8.252, 4.7, 9.529], [0.521, 9.474, 5.845], [0.578, 2.73, 0.223], [8.649, 11.188, 3.251], [0.531, 0.223, 0.704], [0.922, 1.586, 9.016], [0.606, 1.345, 5.917], [5.937, 0.339, 5.195], [3.367, 4.706, 6.391], [8.8, 2.632, 11.271], [10.586, 3.608, 9.489], [4.542, 9.544, 4.393], [9.608, 5.074, 0.314], [2.888, 5.223, 3.842], [2.515, 1.613, 1.6], [1.213, 11.04, 3.928], [4.305, 8.468, 9.761], [4.573, 6.658, 0.485], [6.851, 9.834, 2.115], [8.536, 9.083, 9.426], [6.967, 7.476, 3.677], [9.24, 0.353, 9.787], [6.942, 7.785, 0.013], [9.73, 5.942, 5.909], [4.499, 11.048, 10.138], [2.78, 4.727, 0.81], [2.451, 2.185, 4.158], [6.05, 0.889, 7.741], [0.062, 5.168, 2.482], [4.479, 9.476, 0.94], [3.202, 0.229, 5.615], [8.375, 0.721, 6.214], [10.09, 7.236, 1.378], [3.716, 7.215, 5.456], [6.838, 9.839, 6.783], [10.702, 7.713, 7.667], [2.914, 6.243, 9.862], [6.205, 5.628, 2.204], [8.355, 2.292, 8.786], [5.357, 5.382, 4.618], [2.273, 9.98, 10.567], [4.209, 7.388, 2.875], [4.331, 0.647, 3.194], [2.111, 8.588, 3.912], [6.126, 3.479, 8.412], [6.475, 1.562, 10.271], [10.818, 8.946, 3.452], [0.085, 2.049, 2.724], [7.832, 0.412, 0.625], [4.423, 3.222, 2.508], [0.642, 5.994, 11.22], [9.435, 9.667, 1.276], [8.097, 6.889, 7.856], [7.893, 4.975, 4.307], [11.031, 9.721, 10.184], [4.086, 2.21, 8.993], [1.843, 4.05, 9.698], [0.744, 8.974, 1.187], [5.399, 6.257, 9.1], [9.997, 3.473, 5.068], [10.326, 10.371, 7.831]], "Si": [[9.687, 10.133, 9.386], [0.718, 2.884, 9.906], [6.908, 0.152, 6.568], [8.243, 10.644, 1.814], [3.901, 9.705, 10.745], [8.131, 1.372, 10.468], [3.652, 8.177, 4.154], [6.665, 5.879, 3.757], [0.849, 9.487, 4.248], [0.87, 1.655, 1.407], [10.839, 5.782, 1.16], [3.453, 2.021, 2.856], [0.838, 10.089, 0.024], [1.795, 0.898, 4.979], [8.937, 4.579, 5.486], [10.577, 8.692, 1.86], [9.315, 7.135, 6.906], [10.592, 9.12, 6.832], [5.649, 1.949, 8.885], [7.722, 3.712, 8.317], [4.412, 6.866, 10.171], [4.508, 11.148, 4.641], [9.346, 3.927, 10.499], [3.805, 5.578, 5.171], [2.019, 5.27, 10.802]], "Zr": [[4.115, 5.277, 2.175], [5.971, 7.948, 1.611]]}}, "structure_relaxed_by_dft": {"cubic_cell_side_angstrom": 11.253, "positions_angstrom": {"Ca": [[7.528, 9.435, 4.551], [10.165, 1.526, 7.576], [8.686, 7.009, 10.245], [6.492, 8.371, 8.469], [9.812, 1.371, 4.3], [3.929, 4.465, 8.395], [0.8, 3.949, 4.097], [5.489, 0.293, 0.879], [2.795, 0.467, 8.631]], "O": [[8.074, 4.106, 6.82], [9.255, 8.58, 5.979], [8.198, 4.71, 9.52], [0.547, 9.459, 5.843], [0.551, 2.724, 0.236], [8.621, 11.159, 3.248], [0.515, 0.216, 0.716], [0.894, 1.581, 8.991], [0.61, 1.33, 5.897], [5.936, 0.346, 5.176], [3.384, 4.644, 6.357], [8.747, 2.641, 0.012], [10.531, 3.609, 9.471], [4.546, 9.51, 4.388], [9.568, 5.079, 0.326], [2.895, 5.196, 3.814], [2.508, 1.609, 1.589], [1.272, 10.995, 3.901], [4.289, 8.442, 9.711], [4.572, 6.64, 0.464], [6.826, 9.807, 2.099], [8.503, 9.101, 9.384], [6.97, 7.45, 3.66], [9.235, 0.389, 9.762], [6.927, 7.766, 11.213], [9.713, 5.935, 5.911], [4.497, 11.021, 10.071], [2.779, 4.702, 0.802], [2.468, 2.185, 4.149], [6.011, 0.885, 7.722], [0.051, 5.118, 2.503], [4.479, 9.445, 0.911], [3.211, 0.23, 5.615], [8.359, 0.732, 6.221], [10.057, 7.211, 1.427], [3.752, 7.167, 5.441], [6.811, 9.813, 6.76], [10.683, 7.716, 7.667], [2.886, 6.236, 9.832], [6.221, 5.607, 2.167], [8.301, 2.306, 8.78], [5.369, 5.343, 4.575], [2.267, 9.968, 10.533], [4.223, 7.359, 2.853], [4.321, 0.63, 3.177], [2.114, 8.518, 3.918], [6.067, 3.465, 8.407], [6.434, 1.555, 10.254], [10.799, 8.938, 3.462], [0.098, 2.028, 2.754], [7.811, 0.405, 0.61], [4.44, 3.204, 2.486], [0.628, 5.986, 11.218], [9.414, 9.64, 1.273], [8.083, 6.883, 7.855], [7.91, 4.947, 4.28], [10.997, 9.69, 10.158], [4.028, 2.195, 8.975], [1.813, 4.044, 9.675], [0.749, 8.936, 1.183], [5.364, 6.22, 9.04], [9.99, 3.445, 5.142], [10.317, 10.382, 7.811]], "Si": [[9.668, 10.141, 9.356], [0.692, 2.876, 9.888], [6.89, 0.156, 6.558], [8.22, 10.618, 1.805], [3.891, 9.683, 10.69], [8.098, 1.385, 10.44], [3.667, 8.136, 4.143], [6.682, 5.85, 3.725], [0.875, 9.455, 4.244], [0.86, 1.646, 1.417], [10.799, 5.758, 1.19], [3.457, 2.013, 2.839], [0.833, 10.06, 0.024], [1.806, 0.893, 4.961], [8.92, 4.567, 5.496], [10.556, 8.672, 1.873], [9.3, 7.136, 6.9], [10.579, 9.123, 6.823], [5.595, 1.928, 8.874], [7.659, 3.727, 8.308], [4.395, 6.843, 10.123], [4.507, 11.117, 4.63], [9.291, 3.934, 10.486], [3.821, 5.531, 5.143], [1.999, 5.261, 10.779]], "Zr": [[4.129, 5.253, 2.153], [5.968, 7.925, 1.575]]}}, "run_times": ["melt and quench on the learned potential PET-MAD-S 1.6 (with VASP's single points, to correct its pressure), 6 runs (99 to 102 atoms): 5,565 to 7,240 s each on 4 vCPUs (AMD EPYC).", "r²SCAN+rVV10 relaxation in VASP, 6 runs (99 to 102 atoms): 332 to 1,411 s each on 16 vCPUs (AMD EPYC, Intel Xeon).", "r²SCAN response to a field in VASP, 4 runs (99 to 102 atoms): 1,214 to 1,845 s each on 16 vCPUs (AMD EPYC, Intel Xeon).", "r²SCAN+rVV10 force constants in VASP, 4 runs (99 to 102 atoms): 454 to 804 s each on 16 vCPUs (AMD EPYC).", "r²SCAN+rVV10 elastic constants in VASP, 6 runs (99 to 102 atoms): 997 to 1,269 s each on 16 vCPUs (AMD EPYC).", "HSE06 levels in VASP, 4 runs (99 to 102 atoms): 184 to 204 s each on 16 vCPUs (AMD EPYC, Intel Xeon).", "r²SCAN optical spectrum in VASP, 4 runs (99 to 102 atoms): 395 to 1,015 s each on 16 vCPUs (AMD EPYC, Intel Xeon)."]}